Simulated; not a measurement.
{"formula": "KOsONBr5", "space_group": "P-1", "property": "magnetic ground state among collinear orders", "method": {"name": "r²SCAN+rVV10", "program": "dft", "known_error": "On insulators without a U in our tests, it told rightly whether a magnet has a net moment or is an antiferromagnet in 124 of 135, missed measured ordered moments by 0.4 μB on average, and gave an order to 9 of 22 that really have none. Its competing phases and elements may have used any of our builds. Put on one zero, their energies agreed within 0.13 meV per atom in nine of ten, but about one magnetic run in fifty ended in another state."}, "notes": ["The moments are spins alone, and a site's is that within a sphere whose radius is about 0.4 of its atom's shortest bond. That holds only a third to three quarters of a 4d or 5d ion's spin.", "A label such as Br4 counts that element's sites, in the structure's order.", "The values with spin–orbit coupling rest on a further run, with no atom moved and the spins started along c. All the others leave it out.", "Without a U, the gap in r²SCAN+rVV10 of a compound with moments on an open d shell can be several times too narrow.", "The magnetic orders were compared without spin–orbit coupling, which is strong on Os, and can change which is lowest."], "caution": "Some of these results are doubtful; see the notes after them.", "values": {"magnetic_order": "antiferromagnetic", "kind_of_order_is_decided_in_this_method": true, "net_moment_μB_per_formula_unit": 0.0, "site_moments_μB": {"Os": [0.34, -0.34], "Br4": [0.07, -0.07], "Br5": [0.04, -0.04]}, "with_spin_orbit": {"sizes_of_spin_moments_μB": {"Os": 0.33}}, "without_it_on_the_same_k_points": {"sizes_of_spin_moments_μB": {"Os": 0.34}}, "list_of_orders": [{"order": "the ground state's order (spins opposed in none of the Os–Os pairs at 6.07 Å, all at 6.29 Å, all at 6.93 Å and all at 7.13 Å)", "energy_meV_per_magnetic_atom": -22}, {"order": "spins opposed in none of the Os–Os pairs at 6.07 Å, all at 6.29 Å, all at 6.93 Å and none at 7.13 Å", "energy_meV_per_magnetic_atom": -22}, {"order": "spins opposed in all of the Os–Os pairs at 6.07 Å, none at 6.29 Å, all at 6.93 Å and all at 7.13 Å", "energy_meV_per_magnetic_atom": -22}, {"order": "spins opposed in none of the Os–Os pairs at 6.07 Å, none at 6.29 Å, all at 6.93 Å and all at 7.13 Å", "energy_meV_per_magnetic_atom": -11.6}, {"order": "parallel spins", "energy_meV_per_magnetic_atom": 0}]}, "structure": {"cell": {"a": 6.925, "b": 7.247, "c": 10.77, "alpha": 87.92, "beta": 76, "gamma": 81.52}, "sites": [["K", "2i", 0.2355, 0.2372, 0.0185], ["Os", "2i", 0.1402, 0.7304, 0.2629], ["O", "2i", 0.0133, 0.2117, 0.4651], ["N", "2i", 0.0487, 0.7617, 0.4277], ["Br", "2i", 0.0915, 0.9868, 0.7806], ["Br", "2i", 0.1247, 0.4627, 0.7529], ["Br", "2i", 0.2696, 0.6983, 0.0234], ["Br", "2i", 0.371, 0.4426, 0.2871], ["Br", "2i", 0.4097, 0.9282, 0.2546]], "relaxed_in": "r²SCAN+rVV10", "starting_structure": "a calculated one from the Open Quantum Materials Database"}, "ground_state": {"method": "r²SCAN+rVV10", "program": "dft", "energy_above_hull_meV_per_atom": 34}, "notes_on_the_results": {"notes": ["By their coarse meshes of k-points, the list's energies can be several meV off.", "The crystal's relaxation began in space group P2_1/m with 18 atoms in the primitive cell, and didn't keep that symmetry.", "Spins are parallel out to 6.07 Å, and opposed in all of the Os–Os pairs at 6.29 Å and in all at 6.93 Å. The spins form (110) layers 1.4 to 3.9 Å apart, two up and two down. With its spins parallel, the net moment is 1.00 μB per formula unit, which counts the spin outside the spheres too.", "This is the lowest state found from 31 collinear starts. The list's distances and energies, per Os, are from rougher runs with fewer k-points, on one structure close to the final one. With the two compared states relaxed and with the full k-points, this state lies 16.6 meV per Os below parallel spins. The list leaves out further states, from −11.1 up.", "Parallel spins gain 35 meV per Os by a distortion that changes the crystal's symmetry, to which an opposed order led, and the comparison allows for that."]}}